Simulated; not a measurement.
{"material": "amorphous Ge₃₃Se₅₇Te₁₀", "family": "infrared chalcogenide glasses", "design": {"base": "Se", "second": "Te", "second_percent": 10, "third": "Ge", "third_percent": 33, "fourth": null, "fourth_percent": 0}, "nominal_atomic_percent": {"Ge": 33.0, "Se": 57.0, "Te": 10.0}, "method": "One cell of this glass, which learned potentials quenched from the melt and DFT then relaxed. One cell's values scatter about the glass's. The melts were cooled under a load, which was chosen to bring six trial glasses near their measured densities. So fast a quench leaves more disorder than a real glass has, and the composition may really crystallise or unmix. VASP then calculated the cells in r²SCAN+rVV10 at one k-point, without spin. A cell counts as relaxed if no force is over 0.15 eV/Å. A learned potential proposes how the ions follow a strain or a field, and directions in which it slides are pinned. That can leave one cell's modulus a fifth too high. The moduli are Voigt's averages, an upper bound. Neighbours are counted within 0.4 Å of the sum of their covalent radii but not across four-membered rings, and their means are over the atoms. The mean bond length averages each kind of bond's median. The formation energy is from the elements' crystals and molecules, whose runs had their own cutoff and k-meshes, with no correction. The electrons' responses are plain r²SCAN's. The spectrum is of independent electrons on a finer mesh, with the empty bands raised by HSE06's shift. Tauc's line is fitted where α is 100,000 to 400,000 per cm. The index is at 1550 nm, from that spectrum alone. The index leaves out the defects' absorption, below the Tauc gap or under 0.25 eV in r²SCAN. A nearly gapless cell's index can be a fifth from the others'.", "check_against_measurements": {"summary": "Against measurements on chalcogenide films and glasses, this method's mean error, and its root-mean-square error in a change, were: density 3% low and 4% (32 cases, and 1 with no value); Young's modulus 14% low and 20% (32 cases); index 7% high and 11% (18 cases); dielectric constant κ 4% high and 24% (8 cases, and 2 with no value); Tauc gap 22% low and 29% (27 cases). Over amorphous materials of all sorts, they were 1% high and 2% for 50 bond lengths, and 1% high and 13% for 53 coordination numbers. Between like materials the Tauc gap did no better than predicting no change. There were too few cases to judge dielectric constant κ. No formation energy or thermal conductivity was compared.", "properties": {"density": {"bar": "met", "least_change_taken_as_resolved": "10%"}, "Young's modulus": {"bar": "missed, with an error in a change of 20%, against a bar of 13% and 44% for predicting no change", "least_change_taken_as_resolved": "22%"}, "refractive index": {"bar": "missed, with an error in a change of 11%, against a bar of 3.5% and 22% for predicting no change", "least_change_taken_as_resolved": "13%"}, "mean bond length": {"bar": "missed, with an error in a change of 2.7% among films, against a bar of 2% and 22% for predicting no change", "least_change_taken_as_resolved": "4%"}, "mean coordination number": {"bar": "missed, with an error in a change of 13% (15% among films), against a bar of 10% and 69% for predicting no change", "least_change_taken_as_resolved": "17%"}}, "failed": {"Tauc gap, between like materials": "an error in a change of 29%, against a bar of 9% and 24% for predicting no change"}}, "atoms_in_the_cell": {"Ge": 33, "Se": 57, "Te": 10}, "density_g_per_cm3": 4.302, "youngs_modulus_gpa": 15.422, "mean_coordination": 2.68, "mean_bond_length_angstrom": 2.418, "formation_energy_ev_per_atom": -0.159, "static_dielectric_constant": 9.513, "refractive_index": 2.635, "tauc_gap_ev": 1.133, "bulk_modulus_gpa": 11.941, "shear_modulus_gpa": 6.002, "electronic_dielectric_constant": 6.612, "hse06_gap_between_levels_at_gamma_ev": 1.304, "failures": [], "structure_from_the_learned_potential": {"cubic_cell_side_angstrom": 14.639, "positions_angstrom": {"Ge": [[9.654, 14.507, 12.904], [14.076, 6.607, 3.713], [3.927, 4.192, 0.657], [8.964, 10.816, 4.339], [7.687, 3.062, 4.814], [9.504, 7.177, 13.767], [0.353, 2.587, 4.936], [12.009, 8.357, 0.713], [2.381, 9.967, 13.681], [3.446, 3.239, 8.575], [1.524, 1.794, 14.553], [2.661, 4.278, 11.944], [8.258, 5.177, 6.985], [6.345, 0.446, 9.741], [0.01, 10.199, 2.009], [2.461, 10.529, 7.703], [6.154, 12.54, 3.454], [4.729, 11.248, 0.476], [13.904, 2.772, 2.674], [3.566, 9.61, 10.371], [13.44, 14.467, 13.221], [7.989, 2.046, 2.075], [12.118, 5.081, 0.6], [1.416, 10.797, 4.86], [13.117, 0.202, 7.136], [1.593, 4.689, 5.414], [6.789, 5.19, 0.492], [13.49, 14.516, 10.154], [6.73, 11.447, 10.304], [10.787, 7.373, 8.098], [7.765, 12.707, 1.61], [7.377, 12.798, 6.94], [14.084, 14.103, 4.081]], "Se": [[8.804, 4.085, 1.139], [3.05, 2.21, 1.677], [0.919, 5.243, 10.635], [10.824, 9.131, 13.425], [5.753, 9.52, 11.311], [2.572, 5.579, 13.919], [11.521, 14.621, 8.836], [6.033, 13.418, 11.433], [11.415, 14.552, 14.511], [3.441, 12.039, 13.277], [1.622, 5.452, 3.179], [10.541, 5.072, 7.611], [10.295, 6.814, 1.419], [4.12, 12.691, 2.283], [6.65, 10.33, 4.141], [6.105, 11.124, 8.029], [0.123, 10.444, 14.331], [8.616, 8.414, 8.298], [9.499, 11.933, 6.362], [13.819, 6.938, 0.372], [9.628, 5.614, 11.999], [1.428, 0.454, 4.935], [5.084, 5.676, 2.098], [2.574, 1.957, 12.421], [12.964, 2.378, 6.221], [7.443, 2.952, 7.167], [0.737, 14.2, 14.608], [3.856, 9.04, 0.625], [3.323, 8.422, 8.336], [9.86, 12.114, 2.478], [9.467, 1.734, 3.904], [9.717, 12.148, 12.512], [2.72, 11.746, 9.709], [7.979, 5.417, 4.626], [2.021, 8.559, 11.827], [13.607, 12.688, 11.65], [8.179, 14.479, 8.353], [7.154, 7.304, 14.063], [14.303, 3.209, 0.323], [0.476, 14.49, 8.407], [5.689, 3.513, 13.879], [5.978, 2.299, 3.313], [9.681, 1.634, 11.317], [12.348, 4.522, 3.083], [12.373, 9.956, 2.452], [6.201, 14.032, 5.274], [7.161, 6.591, 8.535], [3.498, 11.415, 5.741], [1.467, 8.922, 3.391], [0.22, 10.576, 6.881], [13.477, 1.663, 11.723], [4.526, 4.421, 10.393], [12.652, 13.092, 5.613], [9.127, 11.304, 10.43], [12.721, 0.649, 2.62], [0.766, 12.33, 3.032], [7.037, 11.088, 0.037]], "Te": [[11.907, 8.756, 6.158], [9.785, 8.364, 4.49], [4.049, 4.323, 6.273], [7.58, 0.265, 0.118], [7.296, 2.539, 10.99], [12.486, 7.759, 10.019], [14.445, 6.2, 6.415], [4.025, 0.683, 8.606], [0.856, 3.278, 9.008], [12.094, 5.437, 11.434]]}}, "structure_relaxed_by_dft": {"cubic_cell_side_angstrom": 14.667, "positions_angstrom": {"Ge": [[9.587, 14.229, 12.699], [13.844, 6.483, 3.87], [3.803, 4.245, 0.57], [9.014, 11.031, 4.195], [7.32, 3.346, 5.174], [9.403, 7.284, 14.023], [0.219, 2.433, 4.994], [11.995, 8.395, 0.831], [2.586, 10.087, 13.633], [3.434, 3.135, 8.666], [1.42, 1.778, 14.599], [2.464, 4.222, 11.916], [7.909, 5.327, 7.441], [6.644, 0.513, 9.764], [0.128, 10.152, 1.888], [2.605, 10.442, 7.619], [6.282, 12.841, 3.255], [4.932, 11.626, 0.256], [13.844, 2.663, 2.691], [3.82, 9.635, 10.322], [13.625, 14.118, 13.158], [7.639, 2.182, 2.455], [12.029, 5.056, 0.713], [1.543, 10.65, 4.743], [13.196, 14.514, 7.059], [1.383, 4.58, 5.535], [6.632, 5.394, 0.717], [13.803, 14.141, 10.076], [7.024, 11.501, 10.102], [10.518, 7.443, 8.226], [7.964, 13.122, 1.496], [7.454, 13.015, 6.814], [14.136, 13.971, 3.896]], "Se": [[8.46, 4.415, 1.815], [2.981, 2.272, 1.65], [0.752, 5.08, 10.501], [10.686, 9.265, 13.698], [6.016, 9.617, 11.221], [2.366, 5.545, 13.862], [11.801, 13.829, 8.828], [6.578, 13.442, 11.41], [11.573, 13.805, 14.23], [3.539, 12.175, 13.056], [1.341, 5.321, 3.291], [10.222, 5.115, 7.984], [10.32, 6.831, 1.587], [4.3, 13.13, 1.998], [6.7, 10.596, 3.919], [6.078, 11.438, 7.91], [0.261, 10.28, 14.225], [8.347, 8.482, 8.084], [9.531, 12.04, 6.273], [13.763, 6.906, 0.467], [9.499, 5.674, 12.301], [1.391, 0.36, 4.799], [4.706, 5.842, 2.065], [2.447, 1.914, 12.46], [12.828, 2.043, 6.245], [6.995, 3.141, 7.53], [0.824, 14.161, 0.048], [4.081, 9.431, 0.667], [3.559, 8.391, 8.308], [9.988, 12.307, 2.403], [9.144, 2.076, 4.348], [10.399, 12.13, 11.764], [2.831, 11.696, 9.614], [7.626, 5.722, 5.116], [2.344, 8.571, 11.835], [14.341, 12.43, 11.597], [8.358, 0.029, 8.175], [7.089, 7.547, 14.437], [14.156, 3.108, 0.305], [0.647, 14.396, 8.21], [5.721, 3.716, 13.954], [5.597, 2.611, 3.716], [10.018, 1.505, 11.235], [12.24, 4.391, 3.17], [12.516, 10.106, 2.418], [6.211, 14.217, 5.173], [6.976, 6.822, 9.008], [3.623, 11.287, 5.619], [1.451, 8.751, 3.28], [0.376, 10.376, 6.779], [13.478, 1.268, 11.617], [4.42, 4.353, 10.485], [12.835, 12.808, 5.446], [9.368, 11.274, 9.83], [12.716, 0.51, 2.522], [0.96, 12.216, 2.921], [7.255, 11.497, 14.536]], "Te": [[11.777, 8.712, 6.304], [9.842, 8.583, 4.387], [3.847, 4.354, 6.382], [8.102, 0.718, 0.246], [7.656, 2.465, 11.159], [12.122, 7.941, 10.228], [14.193, 5.995, 6.557], [4.213, 0.629, 8.806], [0.827, 2.97, 9.044], [11.94, 5.576, 11.567]]}}, "run_times": ["melt and quench on a learned NEP in LAMMPS, and an anneal on PET-MAD-S 1.6, 6 runs (100 atoms): 1,202 to 1,268 s each on 4 vCPUs (AMD EPYC).", "r²SCAN+rVV10 relaxation in VASP, 6 runs (100 atoms): 616 to 1,146 s each on 16 vCPUs (AMD EPYC, Intel Xeon).", "r²SCAN response to a field in VASP, 4 runs (100 atoms): 1,023 to 2,143 s each on 16 vCPUs (AMD EPYC, Intel Xeon).", "r²SCAN+rVV10 force constants in VASP, 4 runs (100 atoms): 356 to 589 s each on 16 vCPUs (AMD EPYC, Intel Xeon).", "r²SCAN+rVV10 elastic constants in VASP, 6 runs (100 atoms): 783 to 1,542 s each on 16 vCPUs (AMD EPYC).", "HSE06 levels in VASP, 4 runs (100 atoms): 169 to 218 s each on 16 vCPUs (AMD EPYC, Intel Xeon).", "r²SCAN optical spectrum in VASP, 4 runs (100 atoms): 468 to 1,032 s each on 16 vCPUs (AMD EPYC, Intel Xeon)."]}